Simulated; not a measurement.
{"formula": "InP0.489As0.511", "space_group": "F-43m", "property": "random alloy", "of": {"alloy": "InP1-xAsx", "x": 0.511}, "method": {"name": "r²SCAN+rVV10 on a special quasirandom cell of 90 atoms, at 0 K and without the entropy of mixing; the gap is HSE06's without spin–orbit coupling, self-consistent on one k-point, plus what a dense mesh adds in the end members, and with degenerate band edges averaged", "program": "The DFT code, and icet 4.0 for the arrangement", "known_error": "In our tests on 14 alloys of tetrahedral semiconductors, the gap (with spin–orbit coupling, where that was calculated) was on average 0.2 eV narrower than the measured one (mostly at low temperature); outside the nitrides the bowing was on average 0.1 eV off, and usually too small; and six alloys' interaction parameters lay on average 0.03 eV from those fitted to phase diagrams, usually above."}, "notes": ["The distances are means over each shared site's 4 nearest atoms.", "Our list of phases has no other structure of this formula, so none was compared."], "structure": {"cell": {"a": 5.985}, "sites": [["In", "4a", 0, 0, 0], [{"P": 0.489, "As": 0.511}, "4c", 0.25, 0.25, 0.25]], "relaxed_in": "r²SCAN+rVV10", "starting_structure": "one between the relaxed InP and InAs, both begun in the structure of InP, which is a measured one from the Crystallography Open Database"}, "values": {"band_gap_eV": 0.89, "band_gap_with_spin_orbit_eV": 0.82, "gap_type": "direct", "valence_top_at": "Γ", "conduction_bottom_at": "Γ", "bowing_at_this_x_eV": 0.1, "end_members_gaps_in_this_structure_eV": {"InP": 1.42, "InAs": 0.43}, "mixing_energy_meV_per_atom": 3.9, "interaction_parameter_eV_per_shared_site": 0.031, "formation_energy_eV_per_atom": -0.353, "density_g_per_cm3": 5.21, "volume_Å3_per_atom": 26.8, "volume_above_vegards_law_percent": -0.1, "mean_nearest_neighbour_distances_Å": {"In–P": 2.56, "In–As": 2.62}}, "ground_state": {"method": "r²SCAN+rVV10", "program": "dft", "energy_above_hull_meV_per_atom": 4}, "notes_on_the_results": {"notes": ["The gap with spin–orbit coupling is HSE06's, less the 0.07 eV that the coupling takes from r²SCAN+rVV10's gap in this cell.", "The structure is the supercell's average, in InP's symmetry, and the atoms lie up to 0.11 Å from its sites. A learned potential took the relaxation's first steps, and DFT finished it.", "The formation energy is relative to fcc In, black P (measured enthalpies start from red P or else from white P, which lies higher) and grey As."]}, "run_times": {"this_property": ["r²SCAN+rVV10 single point, 8 runs (2 atoms): from 2 s (9×9×9 k-mesh) to 17 s (360 k-points) on 4 vCPUs, summing to 39 s.", "r²SCAN+rVV10 relaxation, 2 runs (2 atoms, 4 steps): 5 s (6×6×6 k-mesh) and 9 s (12×12×12 k-mesh) on 4 vCPUs.", "r²SCAN+rVV10 relaxation (90 atoms, 2×2×2 k-mesh, 4 steps): 14 min on 16 vCPUs (Intel Xeon).", "r²SCAN+rVV10 single point with band energies, 7 runs (2 atoms): from 2 s (6×6×6 k-mesh, bands at 45 k-points) to 9 s (45 k-points, bands at 3 k-points) on 4 vCPUs, summing to 33 s.", "r²SCAN+rVV10 single point with band energies (90 atoms, 1 k-point, bands at 5 k-points): 4.5 min on 16 vCPUs (AMD EPYC).", "The learned potential PET-MAD, first guess at the structure, which DFT may not use (2 atoms): 12 s on 4 vCPUs (AMD EPYC).", "The learned potential PET-MAD, relaxations of the shaken end members, with the choice of their supercell (90 atoms): 77 s on 4 vCPUs (AMD EPYC).", "HSE06 single point with band energies, 4 runs (2 atoms, bands at 3 k-points): from 11 s (7×7×7 k-mesh) to 17 s (45 k-points) on 16 vCPUs, summing to 51 s.", "icet and the learned potential PET-MAD, search for a special quasirandom structure, and its relaxation to start DFT from (90 atoms): 51 s on 4 vCPUs (AMD EPYC).", "r²SCAN+rVV10+SOC single point with band energies, 2 runs (2 atoms, 45 k-points, bands at 3 k-points): 5 to 7 s each on 4 vCPUs (AMD EPYC).", "r²SCAN+rVV10+SOC single point with band energies (90 atoms, 1 k-point, bands at 1 k-point): 17 min on 32 vCPUs (AMD EPYC).", "HSE06 single point with unfolded bands (90 atoms, 1 k-point, bands at 2 k-points): 12 min on 32 vCPUs (AMD EPYC).", "Together these used 21 vCPU-hours.", "Its runs, timed or not, include those on its pure end members."]}}